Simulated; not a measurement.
{"formula": "Zr3Fe2In3", "space_group": "P-62m", "property": "magnetic ground state among collinear orders", "method": {"name": "r²SCAN", "program": "dft", "known_error": "On metals of V to Ni other than oxides and halides in our tests, it told rightly whether a magnet has a net moment or is an antiferromagnet in 82 of 96, made strong magnets' net moments 14% too large on average, and gave moments to 13 of 22 that have no magnetic order. Its competing phases and elements may have used any of our builds. Put on one zero, their energies agreed within 0.13 meV per atom in nine of ten, but about one magnetic run in fifty ended in another state."}, "notes": ["The moments are spins alone, and a site's is that within a sphere whose radius is about 0.4 of its atom's shortest bond.", "The polarisation is averaged over about 0.1 eV.", "Moments that are too large can reverse the polarisation's sign, as they do in iron.", "r²SCAN puts the magnetic metals Cr, Fe and Co too low in energy beside many of their compounds, so one that has been made can seem unstable, most of all where that element is among its competing phases.", "In our tests r²SCAN made most magnetic metals' net moments too large, a few by over half. A weak moment can be several times too large, and even a large one may not be real."], "caution": "Some of these results are doubtful; see the notes after them.", "structure": {"cell": {"a": 7.319, "c": 3.378}, "sites": [["Zr", "3f", 0.4232, 0, 0], ["Fe", "2d", "1/3", "2/3", 0.5], ["In", "3g", 0.7644, 0, 0.5]], "relaxed_in": "r²SCAN", "starting_structure": "a calculated one from the Alexandria database"}, "values": {"magnetic_order": "ferromagnetic", "kind_of_order_is_decided_in_this_method": true, "net_moment_μB_per_formula_unit": 2.46, "magnetisation_T": 0.18, "site_moments_μB": {"Zr": -0.4, "Fe": 2.27}, "spin_polarisation_at_fermi_level_percent": 15, "list_of_orders": [{"order": "parallel spins", "energy_meV_per_magnetic_atom": 0}, {"order": "spins opposed in none of the Fe–Fe pairs at 3.38 Å and 1/3 at 4.23 Å", "energy_meV_per_magnetic_atom": 23}, {"order": "spins opposed in none of the Fe–Fe pairs at 3.38 Å and 2/3 at 4.23 Å", "energy_meV_per_magnetic_atom": 40}, {"order": "spins opposed in all of the Fe–Fe pairs at 3.38 Å and all at 4.23 Å", "energy_meV_per_magnetic_atom": 65}]}, "ground_state": {"method": "r²SCAN", "program": "dft", "energy_above_hull_meV_per_atom": 91}, "notes_on_the_results": {"notes": ["By their coarse meshes of k-points, the list's energies can be several meV off.", "The opposed moments on Zr are too small to count in the order's name, and over 0.5 μB they would make it ferrimagnetic.", "This is the lowest state found from 17 collinear starts. The list's distances and energies, per Fe, are from rougher runs with fewer k-points, on the structure relaxed from parallel spins. With the two compared states relaxed and with the full k-points, the best other state lies 16.3 meV per Fe higher. The list leaves out further states, from +73 up."]}}